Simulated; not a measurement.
{"formula": "MgFe2Cl8", "space_group": "C2/m", "property": "band gap", "method": {"name": "HSE06, without phonons or spin–orbit coupling", "program": "dft", "known_error": "In our tests on 44 magnetic insulators of 3d metals, HSE06 missed the measured gap, mostly an edge of absorption, by 0.7 eV on average, and was usually too wide."}, "notes": ["Whether the gap is direct is judged in the zone of the magnetic cell, which is twice as large as the crystal's primitive cell and folds its bands.", "Excitations within a partly filled d shell can absorb light far below this gap.", "The remaining notes are on the crystal's structure and ground state.", "r²SCAN+U+rVV10 can choose the wrong magnetic order, or give one to a crystal that really has none."], "caution": "The crystal's structure or ground state is in some doubt; see the notes after the results.", "values": {"band_gap_eV": 3.45, "gap_type": "indirect", "least_direct_gap_eV": 3.49, "sizes_of_the_largest_moments_within_atomic_spheres_μB": {"Fe": 3.9, "Cl": 0.2}}, "structure": {"cell": {"a": 12.688, "b": 7.418, "c": 6.013, "beta": 93.76}, "sites": [["Mg", "2a", 0, 0, 0], ["Fe", "4i", 0.1763, 0, 0.6234], ["Cl", "4i", 0.1679, 0, 0.2518], ["Cl", "4i", 0.3402, 0, 0.7367], ["Cl", "8j", 0.0851, 0.2282, 0.7635]], "relaxed_in": "r²SCAN+U+rVV10 (U = 2.5 eV on Fe)", "starting_structure": "a calculated one from the Alexandria database"}, "ground_state": {"method": "r²SCAN+U+rVV10", "program": "dft", "energy_above_hull_meV_per_atom": 62, "band_gap_eV": 2.63, "magnetic_order": "antiferromagnetic"}, "notes_on_the_results": {"notes": ["The remaining notes are on the crystal's structure and ground state.", "The crystal's relaxation moved far from the starting structure."]}, "run_times": {"this_property": ["HSE06 single point with band energies (22 atoms, 18 k-points, bands at 6 k-points, spin-polarised): 33 s on 32 vCPUs (AMD EPYC)."]}}